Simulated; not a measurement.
{"formula": "Sc2Fe3Co", "space_group": "R-3m", "property": "electric field gradients and quadrupole couplings", "method": {"name": "r²SCAN", "program": "dft", "known_error": "In our tests on 74 crystals, none a known magnet or with a U, 83 quadrupole couplings lay typically 10% from the measured ones, but small ones can be far off, and in four salts with nearly degenerate d orbitals Fe's Mössbauer splittings were mostly 1.6 to 3 times too large."}, "notes": ["The gradients are for atoms at rest. Vzz is the tensor's principal value of largest size. A coupling is the size of eQVzz/h, for the isotope's tabulated quadrupole moment Q (Stone, IAEA, INDC(NDS)-0833, 2021).", "The gradients are those of the magnetic state, whose order, uneven filling of the orbitals or slight distortion can give a site a gradient or an asymmetry that the structure's symmetry forbids. Where it makes a site's atoms differ, the largest is given. An NQR line leaves out the hyperfine field of that order, which would split it.", "The remaining notes are on the crystal's structure and ground state.", "r²SCAN can give a metal moments that are too large, or that the real one lacks, and can choose the wrong order."], "caution": "Some of these results are doubtful; see the notes after them.", "structure": {"cell": {"a": 4.996, "c": 12.058}, "sites": [["Sc", "6c", 0, 0, 0.3748], ["Fe", "9d", 0.5, 0, 0.5], ["Co", "3a", 0, 0, 0]], "relaxed_in": "r²SCAN", "starting_structure": "a calculated one from the Alexandria database"}, "values": {"sites": {"Sc": {"Vzz_1e21_V_per_m2": -0.62, "asymmetry": 0.0, "Vzz_axis": "along c (towards a neighbouring Sc)", "isotope": "45Sc", "quadrupole_coupling_size_MHz": 3.32, "highest_NQR_line_MHz": 0.711}, "Fe": {"Vzz_1e21_V_per_m2": -6.32, "asymmetry": 0.2}, "Co": {"Vzz_1e21_V_per_m2": -5.48, "asymmetry": 0.0, "isotope": "59Co", "quadrupole_coupling_size_MHz": 55.7, "highest_NQR_line_MHz": 11.9}}}, "ground_state": {"method": "r²SCAN", "program": "dft", "energy_above_hull_meV_per_atom": 0, "magnetic_order": "ferrimagnetic"}, "notes_on_the_results": {"notes": ["At Fe and Co, a coarser mesh of k-points may change the gradient by up to a quarter, or by 0.04 × 10²¹ V/m² where it is small."]}, "run_times": {"this_property": ["r²SCAN single point with electric field gradients, 2 runs (6 atoms, spin-polarised): 38 s (13×13×13 k-mesh) and 64 s (17×17×17 k-mesh) on 16 vCPUs (AMD EPYC)."]}}